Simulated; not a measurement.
{"formula": "RaMnO3", "space_group": "P6_3/mmc", "property": "refractive index and optical absorption", "method": {"name": "r²SCAN+U by independent particles, moved to HSE06's gap, without excitons, local fields, phonons or spin–orbit coupling", "program": "dft", "known_error": "We have no test on magnets, and in our tests on 54 other crystals with direct gaps over 1.2 eV, it missed the refractive index measured below the gap by 3% on average."}, "notes": ["In a magnet one shift for all transitions is crude, and those within an ion's own shell, which colour many such crystals, are missing.", "The onsets share the error of HSE06's gap. In our tests on 44 magnetic insulators of 3d metals, HSE06 missed the measured gap, mostly an edge of absorption, by 0.7 eV on average, and was usually too wide.", "The remaining notes are on the crystal's structure and ground state.", "Nearly all the compounds of Ra from which the hull is built are copies of like elements' compounds, so a missing competing phase is likelier than usual.", "In our tests on oxides, the gap in r²SCAN with a U missed measured ones by 0.5 eV on average, and was about as often too wide as too narrow.", "r²SCAN+U can choose the wrong magnetic order, or give one to a crystal that really has none."], "caution": "Some of these results are doubtful; see the notes after them.", "values": {"refractive_index_at_long_wavelengths": 2.16, "electronic_permittivity": 4.65, "refractive_index_at_589_nm": 2.23, "refractive_index_at_589_nm_by_polarisation": {"across c": 2.14, "along c": 2.41}, "birefringence_at_long_wavelengths": 0.226, "birefringence_at_589_nm": 0.268, "abbe_number": 20, "onset_of_direct_absorption_at_1_per_μm_eV": 4.22, "onset_above_band_gap_eV": 0.27, "onset_of_direct_absorption_at_10_per_μm_eV": 4.48, "direct_absorption_at_589_nm_per_μm": 0, "efficiency_of_an_ideal_solar_cell_0.5_μm_thick_by_direct_absorption_percent": 0.0}, "structure": {"cell": {"a": 5.861, "c": 4.868}, "sites": [["Ra", "2c", "1/3", "2/3", 0.25], ["Mn", "2a", 0, 0, 0], ["O", "6h", 0.8554, 0.7108, 0.25]], "relaxed_in": "r²SCAN+U (U = 1.7 eV on Mn)", "starting_structure": "a guess, made by putting other elements into another crystal's structure, with its cell estimated from like compounds, by learned potentials and a fit to DFT's volumes"}, "ground_state": {"method": "r²SCAN+U", "program": "dft", "energy_above_hull_meV_per_atom": 0, "magnetic_order": "antiferromagnetic"}, "notes_on_the_results": {"notes": ["Every transition is moved up by 1.14 eV, which makes the least direct gap 3.95 eV, as in HSE06. That is also its band gap.", "The transition across r²SCAN+U's least direct gap is forbidden or nearly so: its Kane energy 2|p|²/m is under 0.01 eV. The first transition at that point whose mean Kane energy is 1 eV or more lies 1.86 eV higher.", "Some polarisation reaches 1 per μm at 4.15 eV, and at 4.28 eV all of them do, a spread of 0.12 eV. By axis, it is first reached at 4.25 eV across c and 4.15 eV along c.", "Up to 11 eV, the mean ε₂, smoothed by 0.1 eV, has peaks of 7.5 at 5.0 eV, 6.9 at 6.4 eV, 5.3 at 7.3 eV and 3.0 at 8.7 eV.", "The order of its spins splits polarisations that the given structure makes alike, so the spread of the onsets is unsure, and the birefringence may owe something to that order.", "The remaining notes are on the crystal's structure and ground state.", "The crystal's relaxation began in space group P6_3mc with 10 atoms in the primitive cell, and ended within 0.03 Å of the higher symmetry of space group P6_3/mmc."]}, "run_times": {"this_property": ["HSE06 single point with band energies (20 atoms, 24 k-points, bands at 4 k-points, spin-polarised): 70 s on 32 vCPUs (Intel Xeon).", "r²SCAN+U single point with independent-particle optics, 2 runs (20 atoms, 144 k-points, spin-polarised): 57 s (1 k-point for the optics, 73 empty bands) and 14 min (102 empty bands, k·p interpolation between the k-points) on 16 vCPUs.", "Together these used 4.7 vCPU-hours."]}}